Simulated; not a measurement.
{"material": "amorphous Hf₀.₉Ti₀.₁O₂ on 4H-SiC", "family": "amorphous insulators on GaN and silicon carbide", "design": {"channel": "4H-SiC", "host": "Hf", "guest": "Ti", "share": 0.1, "nitrogen": 0}, "what": "one periodic stack of amorphous Hf₀.₉Ti₀.₁O₂ and 4H-SiC(0001), with two interfaces", "formula": "Hf28Ti3C120H24O74Si120", "method": "Quenched from the melt with the learned potential PET-MAD, and partly relaxed in r²SCAN with the channel's inner planes held. The barriers use this stack's line-up, HSE06 edges for the channel, and dielectric-dependent PBE0 edges for the vibrating glass. The channel is two mirrored halves, whose backs are capped with hydrogen and face each other across a gap.", "check_against_measurements": {"summary": "Barriers for holes were compared with 18 photoemission values from three groups, mostly of simple oxides on GaN. A change of insulator within one group's values was 0.63 eV off, against 1.03 eV for predicting no change, but among the metal oxides alone it was hardly better than predicting no change. Barriers for electrons failed the same check (1.6 eV off, no better than no change), and oxynitrides, the interface's own dipole and the other properties are unchecked.", "properties": {"barrier for holes": {"bar": "missed, with an error in a change of 0.63 eV, where 0.5 was allowed and predicting no change gives 1.03", "least_change_taken_as_resolved": "0.65 eV"}}, "failed": {"barrier for electrons": "an error in a change of 1.63 eV, against a bar of 0.50 and 1.60 for predicting no change"}}, "known_limit": "Against 12 measured cases on GaN and SiC, ten of this method's conduction edges were within about 0.8 eV, as often high as low. MgO's was about 3 eV too low, and that of an oxide of Al and Ti 1.5 eV too high. So a change in the barrier for electrons between insulators was no better than predicting none.", "caveats": ["By our own rule, a cell is partly crystallised if its cations' strongest Bragg peak is over half a perfect crystal's. Glassy ones have 0.15 to 0.4 of it, and some lie between.", "The hybrid's gaps of these glasses can miss those of real films by about 2 eV either way. Silica's is 9.9 eV against a measured 8.9 (Afanas'ev and Stesmans, 2000), and MgO's barriers on GaN are 2.3 eV for holes and 0.1 for electrons, against a measured 1.2 and 2.8 (Supardan and colleagues, 2019)."], "against_photoemission": "This very pair wasn't compared. In the check's HfO₂ on 4H-SiC, the insulator's conduction edge over the channel's valence edge is 0.23 eV above one group's measured value, and the barrier for holes is 0.57 eV above one group's measured value. This design may miss by another amount.", "quench_ps": 13.8, "partly_crystallised": false, "strongest_bragg_peak_of_the_cations": 0.31, "barriers_ev": {"electrons": 0.894, "holes": 1.789}, "r2scan_gap_at_one_k_point_ev": 2.25, "largest_force_left_ev_angstrom": 0.099, "structure_from_learned_potential": {"lattice_angstrom": [[9.228, 5.328, 0.0], [-9.228, 5.328, 0.0], [0.0, 0.0, 43.705]], "sites_fractional": [["Si", 0.0016, 0.5027, 0.6276], ["Si", 0.1689, 0.8394, 0.6269], ["Si", 0.0004, 0.0031, 0.6267], ["Si", 0.1677, 0.3366, 0.627], ["Si", 0.3341, 0.6705, 0.6258], ["Si", 0.3352, 0.1698, 0.6276], ["Si", 0.4984, 0.5018, 0.6267], ["Si", 0.6661, 0.837, 0.6269], ["Si", 0.5019, 0.0028, 0.6275], ["Si", 0.6679, 0.3389, 0.6277], ["Si", 0.8389, 0.6708, 0.6283], ["Si", 0.836, 0.1695, 0.6273], ["C", 0.1664, 0.6701, 0.6128], ["C", 0.3361, 0.0043, 0.613], ["C", 0.1691, 0.1704, 0.6129], ["C", 0.3331, 0.5021, 0.6121], ["C", 0.5001, 0.8367, 0.612], ["C", 0.5, 0.3357, 0.6128], ["C", 0.6685, 0.6687, 0.6142], ["C", 0.834, 0.0029, 0.6125], ["C", 0.6687, 0.1705, 0.6136], ["C", 0.8354, 0.5028, 0.613], ["C", 0.0016, 0.8372, 0.6125], ["C", 0.0015, 0.3361, 0.6131], ["Si", 0.1662, 0.6672, 0.5695], ["Si", 0.3338, 0.0008, 0.5696], ["Si", 0.1673, 0.1674, 0.5696], ["Si", 0.3331, 0.5, 0.5692], ["Si", 0.5, 0.8341, 0.5693], ["Si", 0.4998, 0.3335, 0.5696], ["Si", 0.6672, 0.6669, 0.5701], ["Si", 0.8334, 0.0005, 0.5695], ["Si", 0.667, 0.1673, 0.5699], ["Si", 0.8337, 0.5005, 0.5698], ["Si", 0.0001, 0.8338, 0.5695], ["Si", 0.0001, 0.3337, 0.5696], ["C", 0.1667, 0.5, 0.5551], ["C", 0.3333, 0.8333, 0.5551], ["C", 0.1667, 1.0, 0.5551], ["C", 0.3333, 0.3333, 0.5551], ["C", 0.5, 0.6667, 0.5551], ["C", 0.5, 0.1667, 0.5551], ["C", 0.6667, 0.5, 0.5551], ["C", 0.8333, 0.8333, 0.5551], ["C", 0.6667, 1.0, 0.5551], ["C", 0.8333, 0.3333, 0.5551], ["C", 0.0, 0.6667, 0.5551], ["C", 0.0, 0.1667, 0.5551], ["Si", 0.1667, 0.5, 0.5118], ["Si", 0.3333, 0.8333, 0.5118], ["Si", 0.1667, 1.0, 0.5118], ["Si", 0.3333, 0.3333, 0.5118], ["Si", 0.5, 0.6667, 0.5118], ["Si", 0.5, 0.1667, 0.5118], ["Si", 0.6667, 0.5, 0.5118], ["Si", 0.8333, 0.8333, 0.5118], ["Si", 0.6667, 1.0, 0.5118], ["Si", 0.8333, 0.3333, 0.5118], ["Si", 0.0, 0.6667, 0.5118], ["Si", 0.0, 0.1667, 0.5118], ["C", 0.1667, 0.6667, 0.4974], ["C", 0.3333, 0.0, 0.4974], ["C", 0.1667, 0.1667, 0.4974], ["C", 0.3333, 0.5, 0.4974], ["C", 0.5, 0.8333, 0.4974], ["C", 0.5, 0.3333, 0.4974], ["C", 0.6667, 0.6667, 0.4974], ["C", 0.8333, 0.0, 0.4974], ["C", 0.6667, 0.1667, 0.4974], ["C", 0.8333, 0.5, 0.4974], ["C", 0.0, 0.8333, 0.4974], ["C", 0.0, 0.3333, 0.4974], ["Si", 0.1667, 0.6667, 0.4542], ["Si", 0.3333, 0.0, 0.4542], ["Si", 0.1667, 0.1667, 0.4542], ["Si", 0.3333, 0.5, 0.4542], ["Si", 0.5, 0.8333, 0.4542], ["Si", 0.5, 0.3333, 0.4542], ["Si", 0.6667, 0.6667, 0.4542], ["Si", 0.8333, 0.0, 0.4542], ["Si", 0.6667, 0.1667, 0.4542], ["Si", 0.8333, 0.5, 0.4542], ["Si", 0.0, 0.8333, 0.4542], ["Si", 0.0, 0.3333, 0.4542], ["C", 1.0, 0.5, 0.4399], ["C", 0.1667, 0.8333, 0.4399], ["C", 0.0, 0.0, 0.4399], ["C", 0.1667, 0.3333, 0.4399], ["C", 0.3333, 0.6667, 0.4399], ["C", 0.3333, 0.1667, 0.4399], ["C", 0.5, 0.5, 0.4399], ["C", 0.6667, 0.8333, 0.4399], ["C", 0.5, 1.0, 0.4399], ["C", 0.6667, 0.3333, 0.4399], ["C", 0.8333, 0.6667, 0.4399], ["C", 0.8333, 0.1667, 0.4399], ["Si", 1.0, 0.5, 0.3966], ["Si", 0.1667, 0.8333, 0.3966], ["Si", 0.0, 0.0, 0.3966], ["Si", 0.1667, 0.3333, 0.3966], ["Si", 0.3333, 0.6667, 0.3966], ["Si", 0.3333, 0.1667, 0.3966], ["Si", 0.5, 0.5, 0.3966], ["Si", 0.6667, 0.8333, 0.3966], ["Si", 0.5, 1.0, 0.3966], ["Si", 0.6667, 0.3333, 0.3966], ["Si", 0.8333, 0.6667, 0.3966], ["Si", 0.8333, 0.1667, 0.3966], ["C", 0.1667, 0.6667, 0.3822], ["C", 0.3333, 0.0, 0.3822], ["C", 0.1667, 0.1667, 0.3822], ["C", 0.3333, 0.5, 0.3822], ["C", 0.5, 0.8333, 0.3822], ["C", 0.5, 0.3333, 0.3822], ["C", 0.6667, 0.6667, 0.3822], ["C", 0.8333, 0.0, 0.3822], ["C", 0.6667, 0.1667, 0.3822], ["C", 0.8333, 0.5, 0.3822], ["C", 0.0, 0.8333, 0.3822], ["C", 0.0, 0.3333, 0.3822], ["H", 0.1667, 0.6667, 0.3577], ["H", 0.3333, 0.0, 0.3577], ["H", 0.1667, 0.1667, 0.3577], ["H", 0.3333, 0.5, 0.3577], ["H", 0.5, 0.8333, 0.3577], ["H", 0.5, 0.3333, 0.3577], ["H", 0.6667, 0.6667, 0.3577], ["H", 0.8333, 0.0, 0.3577], ["H", 0.6667, 0.1667, 0.3577], ["H", 0.8333, 0.5, 0.3577], ["H", 0.0, 0.8333, 0.3577], ["H", 0.0, 0.3333, 0.3577], ["Si", 0.9976, 0.5032, 0.9996], ["Si", 0.1633, 0.83, 0.997], ["Si", 0.9937, 0.0006, 0.9971], ["Si", 0.1613, 0.336, 0.9989], ["Si", 0.3277, 0.6663, 0.999], ["Si", 0.3299, 0.1662, 0.0075], ["Si", 0.4945, 0.501, 0.9998], ["Si", 0.6632, 0.8323, 0.0006], ["Si", 0.5003, 0.0008, 0.999], ["Si", 0.6682, 0.3346, 0.0002], ["Si", 0.8293, 0.6658, 0.9992], ["Si", 0.8238, 0.1609, 0.9996], ["C", 0.1642, 0.6679, 0.0144], ["C", 0.3304, 0.9983, 0.0129], ["C", 0.1625, 0.1671, 0.0133], ["C", 0.3286, 0.4997, 0.0137], ["C", 0.4963, 0.8326, 0.014], ["C", 0.4982, 0.3343, 0.0136], ["C", 0.6629, 0.6655, 0.0144], ["C", 0.83, 0.9983, 0.0145], ["C", 0.6625, 0.1663, 0.0147], ["C", 0.8314, 0.5021, 0.0148], ["C", 0.9986, 0.8352, 0.0118], ["C", 0.9935, 0.3317, 0.0135], ["Si", 0.166, 0.6668, 0.0573], ["Si", 0.3327, 0.9986, 0.0578], ["Si", 0.1651, 0.1666, 0.0579], ["Si", 0.3323, 0.5005, 0.0572], ["Si", 0.4995, 0.8331, 0.0573], ["Si", 0.5005, 0.3343, 0.0582], ["Si", 0.6662, 0.6668, 0.0575], ["Si", 0.8328, 0.9994, 0.0574], ["Si", 0.6667, 0.1666, 0.0576], ["Si", 0.8337, 0.5007, 0.0576], ["Si", 0.9995, 0.8333, 0.0563], ["Si", 0.9987, 0.3333, 0.057], ["C", 0.1667, 0.5, 0.0719], ["C", 0.3333, 0.8333, 0.0719], ["C", 0.1667, 1.0, 0.0719], ["C", 0.3333, 0.3333, 0.0719], ["C", 0.5, 0.6667, 0.0719], ["C", 0.5, 0.1667, 0.0719], ["C", 0.6667, 0.5, 0.0719], ["C", 0.8333, 0.8333, 0.0719], ["C", 0.6667, 1.0, 0.0719], ["C", 0.8333, 0.3333, 0.0719], ["C", 0.0, 0.6667, 0.0719], ["C", 0.0, 0.1667, 0.0719], ["Si", 0.1667, 0.5, 0.1152], ["Si", 0.3333, 0.8333, 0.1152], ["Si", 0.1667, 1.0, 0.1152], ["Si", 0.3333, 0.3333, 0.1152], ["Si", 0.5, 0.6667, 0.1152], ["Si", 0.5, 0.1667, 0.1152], ["Si", 0.6667, 0.5, 0.1152], ["Si", 0.8333, 0.8333, 0.1152], ["Si", 0.6667, 1.0, 0.1152], ["Si", 0.8333, 0.3333, 0.1152], ["Si", 0.0, 0.6667, 0.1152], ["Si", 0.0, 0.1667, 0.1152], ["C", 0.1667, 0.6667, 0.1297], ["C", 0.3333, 0.0, 0.1297], ["C", 0.1667, 0.1667, 0.1297], ["C", 0.3333, 0.5, 0.1297], ["C", 0.5, 0.8333, 0.1297], ["C", 0.5, 0.3333, 0.1297], ["C", 0.6667, 0.6667, 0.1297], ["C", 0.8333, 0.0, 0.1297], ["C", 0.6667, 0.1667, 0.1297], ["C", 0.8333, 0.5, 0.1297], ["C", 0.0, 0.8333, 0.1297], ["C", 0.0, 0.3333, 0.1297], ["Si", 0.1667, 0.6667, 0.1728], ["Si", 0.3333, 0.0, 0.1728], ["Si", 0.1667, 0.1667, 0.1728], ["Si", 0.3333, 0.5, 0.1728], ["Si", 0.5, 0.8333, 0.1728], ["Si", 0.5, 0.3333, 0.1728], ["Si", 0.6667, 0.6667, 0.1728], ["Si", 0.8333, 0.0, 0.1728], ["Si", 0.6667, 0.1667, 0.1728], ["Si", 0.8333, 0.5, 0.1728], ["Si", 0.0, 0.8333, 0.1728], ["Si", 0.0, 0.3333, 0.1728], ["C", 1.0, 0.5, 0.1871], ["C", 0.1667, 0.8333, 0.1871], ["C", 0.0, 0.0, 0.1871], ["C", 0.1667, 0.3333, 0.1871], ["C", 0.3333, 0.6667, 0.1871], ["C", 0.3333, 0.1667, 0.1871], ["C", 0.5, 0.5, 0.1871], ["C", 0.6667, 0.8333, 0.1871], ["C", 0.5, 1.0, 0.1871], ["C", 0.6667, 0.3333, 0.1871], ["C", 0.8333, 0.6667, 0.1871], ["C", 0.8333, 0.1667, 0.1871], ["Si", 1.0, 0.5, 0.2304], ["Si", 0.1667, 0.8333, 0.2304], ["Si", 0.0, 0.0, 0.2304], ["Si", 0.1667, 0.3333, 0.2304], ["Si", 0.3333, 0.6667, 0.2304], ["Si", 0.3333, 0.1667, 0.2304], ["Si", 0.5, 0.5, 0.2304], ["Si", 0.6667, 0.8333, 0.2304], ["Si", 0.5, 1.0, 0.2304], ["Si", 0.6667, 0.3333, 0.2304], ["Si", 0.8333, 0.6667, 0.2304], ["Si", 0.8333, 0.1667, 0.2304], ["C", 0.1667, 0.6667, 0.2449], ["C", 0.3333, 0.0, 0.2449], ["C", 0.1667, 0.1667, 0.2449], ["C", 0.3333, 0.5, 0.2449], ["C", 0.5, 0.8333, 0.2449], ["C", 0.5, 0.3333, 0.2449], ["C", 0.6667, 0.6667, 0.2449], ["C", 0.8333, 0.0, 0.2449], ["C", 0.6667, 0.1667, 0.2449], ["C", 0.8333, 0.5, 0.2449], ["C", 0.0, 0.8333, 0.2449], ["C", 0.0, 0.3333, 0.2449], ["H", 0.1667, 0.6667, 0.2694], ["H", 0.3333, 0.0, 0.2694], ["H", 0.1667, 0.1667, 0.2694], ["H", 0.3333, 0.5, 0.2694], ["H", 0.5, 0.8333, 0.2694], ["H", 0.5, 0.3333, 0.2694], ["H", 0.6667, 0.6667, 0.2694], ["H", 0.8333, 0.0, 0.2694], ["H", 0.6667, 0.1667, 0.2694], ["H", 0.8333, 0.5, 0.2694], ["H", 0.0, 0.8333, 0.2694], ["H", 0.0, 0.3333, 0.2694], ["O", 0.9453, 0.4499, 0.7977], ["O", 0.9707, 0.903, 0.7918], ["Hf", 0.0338, 0.1105, 0.8089], ["Hf", 0.9579, 0.3361, 0.7006], ["O", 0.6709, 0.2746, 0.9003], ["Hf", 0.2217, 0.373, 0.8738], ["O", 0.1471, 0.328, 0.962], ["O", 0.8304, 0.9842, 0.8259], ["O", 0.5671, 0.411, 0.8292], ["O", 0.244, 0.9981, 0.8136], ["O", 0.7316, 0.3643, 0.7631], ["O", 0.6487, 0.705, 0.7789], ["O", 0.5073, 0.9406, 0.7219], ["O", 0.8408, 0.1728, 0.6653], ["Hf", 0.6827, 0.9953, 0.6955], ["O", 0.9984, 0.5178, 0.9625], ["O", 0.6612, 0.8513, 0.6634], ["O", 0.81, 0.5951, 0.7984], ["O", 0.0391, 0.2682, 0.7862], ["O", 0.9361, 0.3394, 0.9151], ["Ti", 0.6459, 0.7073, 0.7369], ["Hf", 0.6474, 0.6414, 0.9358], ["O", 0.2556, 0.5666, 0.8964], ["Hf", 0.6353, 0.9685, 0.8172], ["Hf", 0.8262, 0.4417, 0.9308], ["O", 0.3122, 0.5491, 0.8388], ["O", 0.4901, 0.1875, 0.7169], ["O", 0.1612, 0.8448, 0.8805], ["Hf", 0.58, 0.3772, 0.8753], ["O", 0.706, 0.174, 0.8353], ["Hf", 0.3729, 0.2332, 0.8108], ["O", 0.177, 0.825, 0.96], ["O", 0.4801, 0.4916, 0.6647], ["O", 0.5082, 0.9998, 0.9622], ["O", 0.8649, 0.6776, 0.6651], ["Hf", 0.3225, 0.759, 0.7536], ["Hf", 0.142, 0.9264, 0.7639], ["O", 0.0041, 0.502, 0.6655], ["O", 0.1322, 0.7257, 0.7733], ["O", 0.704, 0.5285, 0.9086], ["Hf", 0.0125, 0.6872, 0.695], ["O", 0.4567, 0.8863, 0.8487], ["Hf", 0.208, 0.7014, 0.9293], ["Hf", 0.3155, 0.96, 0.852], ["O", 0.2424, 0.5471, 0.7799], ["O", 0.0374, 0.2045, 0.7211], ["Hf", 0.3354, 0.5293, 0.6932], ["O", 0.1968, 0.1487, 0.7745], ["Hf", 0.3497, 0.9778, 0.6997], ["O", 0.9619, 0.7514, 0.7359], ["O", 0.5933, 0.7378, 0.8358], ["O", 0.4319, 0.4405, 0.8831], ["Hf", 0.6094, 0.9443, 0.9311], ["Hf", 0.821, 0.2508, 0.8757], ["Hf", 0.9888, 0.1888, 0.9354], ["O", 0.9911, 0.0246, 0.9605], ["Hf", 0.7956, 0.7625, 0.8174], ["O", 0.2228, 0.7646, 0.7131], ["Hf", 0.1506, 0.1498, 0.6937], ["O", 0.5031, 0.0038, 0.6654], ["O", 0.8145, 0.6598, 0.9616], ["O", 0.495, 0.5035, 0.9624], ["O", 0.8831, 0.7442, 0.8556], ["O", 0.6872, 0.0604, 0.7778], ["O", 0.0088, 0.0164, 0.6638], ["O", 0.7615, 0.0654, 0.9006], ["O", 0.1676, 0.3397, 0.6655], ["O", 0.7662, 0.1926, 0.7193], ["O", 0.4607, 0.804, 0.7896], ["Hf", 0.4402, 0.7127, 0.875], ["O", 0.4506, 0.6588, 0.7299], ["O", 0.6791, 0.3429, 0.9636], ["O", 0.331, 0.3438, 0.7145], ["O", 0.6604, 0.826, 0.9622], ["O", 0.2029, 0.2317, 0.8364], ["O", 0.1665, 0.4718, 0.7213], ["O", 0.8047, 0.1374, 0.9623], ["O", 0.9333, 0.4997, 0.7197], ["O", 0.3164, 0.6632, 0.9619], ["O", 0.8103, 0.4464, 0.8564], ["O", 0.0985, 0.2049, 0.8984], ["Hf", 0.5967, 0.1466, 0.7529], ["Hf", 0.9159, 0.5695, 0.7626], ["O", 0.0006, 0.6131, 0.9077], ["O", 0.3514, 0.9699, 0.756], ["O", 0.5245, 0.1935, 0.7942], ["O", 0.4197, 0.1716, 0.8591], ["Hf", 0.4445, 0.6099, 0.8015], ["Hf", 0.2009, 0.3482, 0.7564], ["Hf", 0.5336, 0.3699, 0.6961], ["O", 0.6463, 0.5502, 0.7202], ["O", 0.7472, 0.885, 0.722], ["O", 0.3356, 0.1704, 0.6662], ["O", 0.6594, 0.352, 0.6646], ["Hf", 0.7231, 0.3645, 0.8115], ["O", 0.1144, 0.6509, 0.839], ["O", 0.5976, 0.7574, 0.9059], ["O", 0.3346, 0.6633, 0.6629], ["Ti", 0.9942, 0.6701, 0.8678], ["O", 0.3857, 0.4089, 0.7839], ["Ti", 0.1052, 0.4967, 0.8197], ["O", 0.4099, 0.8433, 0.9085], ["O", 0.0279, 0.3537, 0.8506], ["O", 0.1798, 0.0076, 0.7181], ["O", 0.1757, 0.8487, 0.6645]]}, "structure_after_r2scan": {"lattice_angstrom": [[9.228, 5.328, 0.0], [-9.228, 5.328, 0.0], [0.0, 0.0, 43.705]], "sites_fractional": [["Si", 0.0025, 0.5004, 0.6276], ["Si", 0.1702, 0.8371, 0.6271], ["Si", 0.0012, 0.001, 0.6268], ["Si", 0.168, 0.3345, 0.6272], ["Si", 0.3356, 0.6685, 0.6263], ["Si", 0.3364, 0.1682, 0.6275], ["Si", 0.5002, 0.5001, 0.627], ["Si", 0.6677, 0.835, 0.6268], ["Si", 0.5033, 0.0009, 0.6274], ["Si", 0.669, 0.3367, 0.6275], ["Si", 0.8407, 0.6688, 0.6285], ["Si", 0.8366, 0.1671, 0.6273], ["C", 0.1679, 0.6683, 0.6131], ["C", 0.337, 0.0025, 0.6132], ["C", 0.1697, 0.1688, 0.6131], ["C", 0.3343, 0.5004, 0.6126], ["C", 0.5011, 0.8346, 0.6122], ["C", 0.5012, 0.3344, 0.6128], ["C", 0.67, 0.6669, 0.6143], ["C", 0.8352, 0.0011, 0.6125], ["C", 0.6696, 0.1687, 0.6137], ["C", 0.8364, 0.501, 0.6131], ["C", 0.003, 0.8356, 0.6128], ["C", 0.0021, 0.3342, 0.6132], ["Si", 0.1665, 0.6669, 0.5697], ["Si", 0.334, 0.0004, 0.5697], ["Si", 0.1674, 0.1672, 0.5697], ["Si", 0.3333, 0.4996, 0.5694], ["Si", 0.5, 0.8337, 0.5694], ["Si", 0.4999, 0.3333, 0.5696], ["Si", 0.6675, 0.6665, 0.5701], ["Si", 0.8335, 0.0002, 0.5695], ["Si", 0.6672, 0.1669, 0.5699], ["Si", 0.8339, 0.5002, 0.5698], ["Si", 0.0003, 0.8335, 0.5697], ["Si", 0.0002, 0.3334, 0.5696], ["C", 0.1667, 0.5, 0.5551], ["C", 0.3333, 0.8333, 0.5551], ["C", 0.1667, 1.0, 0.5551], ["C", 0.3333, 0.3333, 0.5551], ["C", 0.5, 0.6667, 0.5551], ["C", 0.5, 0.1667, 0.5551], ["C", 0.6667, 0.5, 0.5551], ["C", 0.8333, 0.8333, 0.5551], ["C", 0.6667, 1.0, 0.5551], ["C", 0.8333, 0.3333, 0.5551], ["C", 0.0, 0.6667, 0.5551], ["C", 0.0, 0.1667, 0.5551], ["Si", 0.1667, 0.5, 0.5118], ["Si", 0.3333, 0.8333, 0.5118], ["Si", 0.1667, 1.0, 0.5118], ["Si", 0.3333, 0.3333, 0.5118], ["Si", 0.5, 0.6667, 0.5118], ["Si", 0.5, 0.1667, 0.5118], ["Si", 0.6667, 0.5, 0.5118], ["Si", 0.8333, 0.8333, 0.5118], ["Si", 0.6667, 1.0, 0.5118], ["Si", 0.8333, 0.3333, 0.5118], ["Si", 0.0, 0.6667, 0.5118], ["Si", 0.0, 0.1667, 0.5118], ["C", 0.1667, 0.6667, 0.4974], ["C", 0.3333, 0.0, 0.4974], ["C", 0.1667, 0.1667, 0.4974], ["C", 0.3333, 0.5, 0.4974], ["C", 0.5, 0.8333, 0.4974], ["C", 0.5, 0.3333, 0.4974], ["C", 0.6667, 0.6667, 0.4974], ["C", 0.8333, 0.0, 0.4974], ["C", 0.6667, 0.1667, 0.4974], ["C", 0.8333, 0.5, 0.4974], ["C", 0.0, 0.8333, 0.4974], ["C", 0.0, 0.3333, 0.4974], ["Si", 0.1667, 0.6667, 0.4542], ["Si", 0.3333, 0.0, 0.4542], ["Si", 0.1667, 0.1667, 0.4542], ["Si", 0.3333, 0.5, 0.4542], ["Si", 0.5, 0.8333, 0.4542], ["Si", 0.5, 0.3333, 0.4542], ["Si", 0.6667, 0.6667, 0.4542], ["Si", 0.8333, 0.0, 0.4542], ["Si", 0.6667, 0.1667, 0.4542], ["Si", 0.8333, 0.5, 0.4542], ["Si", 0.0, 0.8333, 0.4542], ["Si", 0.0, 0.3333, 0.4542], ["C", 1.0, 0.5, 0.4399], ["C", 0.1667, 0.8333, 0.4399], ["C", 0.0, 0.0, 0.4399], ["C", 0.1667, 0.3333, 0.4399], ["C", 0.3333, 0.6667, 0.4399], ["C", 0.3333, 0.1667, 0.4399], ["C", 0.5, 0.5, 0.4399], ["C", 0.6667, 0.8333, 0.4399], ["C", 0.5, 1.0, 0.4399], ["C", 0.6667, 0.3333, 0.4399], ["C", 0.8333, 0.6667, 0.4399], ["C", 0.8333, 0.1667, 0.4399], ["Si", 1.0, 0.5, 0.3966], ["Si", 0.1667, 0.8333, 0.3966], ["Si", 0.0, 0.0, 0.3966], ["Si", 0.1667, 0.3333, 0.3966], ["Si", 0.3333, 0.6667, 0.3966], ["Si", 0.3333, 0.1667, 0.3966], ["Si", 0.5, 0.5, 0.3966], ["Si", 0.6667, 0.8333, 0.3966], ["Si", 0.5, 1.0, 0.3966], ["Si", 0.6667, 0.3333, 0.3966], ["Si", 0.8333, 0.6667, 0.3966], ["Si", 0.8333, 0.1667, 0.3966], ["C", 0.1667, 0.6667, 0.3822], ["C", 0.3333, 0.0, 0.3822], ["C", 0.1667, 0.1667, 0.3822], ["C", 0.3333, 0.5, 0.3822], ["C", 0.5, 0.8333, 0.3822], ["C", 0.5, 0.3333, 0.3822], ["C", 0.6667, 0.6667, 0.3822], ["C", 0.8333, 0.0, 0.3822], ["C", 0.6667, 0.1667, 0.3822], ["C", 0.8333, 0.5, 0.3822], ["C", 0.0, 0.8333, 0.3822], ["C", 0.0, 0.3333, 0.3822], ["H", 0.1667, 0.6667, 0.3577], ["H", 0.3333, 0.0, 0.3577], ["H", 0.1667, 0.1667, 0.3577], ["H", 0.3333, 0.5, 0.3577], ["H", 0.5, 0.8333, 0.3577], ["H", 0.5, 0.3333, 0.3577], ["H", 0.6667, 0.6667, 0.3577], ["H", 0.8333, 0.0, 0.3577], ["H", 0.6667, 0.1667, 0.3577], ["H", 0.8333, 0.5, 0.3577], ["H", 0.0, 0.8333, 0.3577], ["H", 0.0, 0.3333, 0.3577], ["Si", 0.9976, 0.4999, 0.9999], ["Si", 0.1638, 0.8275, 0.9967], ["Si", 0.995, 0.9981, 0.9978], ["Si", 0.1622, 0.3336, 0.9992], ["Si", 0.3284, 0.6651, 0.9982], ["Si", 0.3308, 0.1647, 0.007], ["Si", 0.495, 0.4984, 0.9999], ["Si", 0.6639, 0.8297, 0.0007], ["Si", 0.502, 0.9988, 0.9989], ["Si", 0.6684, 0.3323, 0.0003], ["Si", 0.8301, 0.664, 0.9995], ["Si", 0.8258, 0.1602, 0.9998], ["C", 0.1648, 0.6658, 0.0141], ["C", 0.3313, 0.9967, 0.0125], ["C", 0.1636, 0.1653, 0.0136], ["C", 0.3295, 0.4987, 0.0135], ["C", 0.497, 0.8306, 0.0138], ["C", 0.4987, 0.3324, 0.014], ["C", 0.6635, 0.6635, 0.0146], ["C", 0.8305, 0.9965, 0.0145], ["C", 0.6636, 0.1647, 0.0148], ["C", 0.8317, 0.5, 0.0149], ["C", 0.9995, 0.8329, 0.012], ["C", 0.9949, 0.33, 0.0138], ["Si", 0.166, 0.6664, 0.057], ["Si", 0.3328, 0.9985, 0.0576], ["Si", 0.1654, 0.1663, 0.0579], ["Si", 0.3324, 0.5005, 0.057], ["Si", 0.4996, 0.8327, 0.0571], ["Si", 0.5004, 0.3338, 0.0582], ["Si", 0.6661, 0.6664, 0.0575], ["Si", 0.8327, 0.999, 0.0574], ["Si", 0.6668, 0.1662, 0.0575], ["Si", 0.8336, 0.5002, 0.0575], ["Si", 0.9997, 0.8328, 0.0564], ["Si", 0.9988, 0.333, 0.0571], ["C", 0.1667, 0.5, 0.0719], ["C", 0.3333, 0.8333, 0.0719], ["C", 0.1667, 1.0, 0.0719], ["C", 0.3333, 0.3333, 0.0719], ["C", 0.5, 0.6667, 0.0719], ["C", 0.5, 0.1667, 0.0719], ["C", 0.6667, 0.5, 0.0719], ["C", 0.8333, 0.8333, 0.0719], ["C", 0.6667, 1.0, 0.0719], ["C", 0.8333, 0.3333, 0.0719], ["C", 0.0, 0.6667, 0.0719], ["C", 0.0, 0.1667, 0.0719], ["Si", 0.1667, 0.5, 0.1152], ["Si", 0.3333, 0.8333, 0.1152], ["Si", 0.1667, 1.0, 0.1152], ["Si", 0.3333, 0.3333, 0.1152], ["Si", 0.5, 0.6667, 0.1152], ["Si", 0.5, 0.1667, 0.1152], ["Si", 0.6667, 0.5, 0.1152], ["Si", 0.8333, 0.8333, 0.1152], ["Si", 0.6667, 1.0, 0.1152], ["Si", 0.8333, 0.3333, 0.1152], ["Si", 0.0, 0.6667, 0.1152], ["Si", 0.0, 0.1667, 0.1152], ["C", 0.1667, 0.6667, 0.1297], ["C", 0.3333, 0.0, 0.1297], ["C", 0.1667, 0.1667, 0.1297], ["C", 0.3333, 0.5, 0.1297], ["C", 0.5, 0.8333, 0.1297], ["C", 0.5, 0.3333, 0.1297], ["C", 0.6667, 0.6667, 0.1297], ["C", 0.8333, 0.0, 0.1297], ["C", 0.6667, 0.1667, 0.1297], ["C", 0.8333, 0.5, 0.1297], ["C", 0.0, 0.8333, 0.1297], ["C", 0.0, 0.3333, 0.1297], ["Si", 0.1667, 0.6667, 0.1728], ["Si", 0.3333, 0.0, 0.1728], ["Si", 0.1667, 0.1667, 0.1728], ["Si", 0.3333, 0.5, 0.1728], ["Si", 0.5, 0.8333, 0.1728], ["Si", 0.5, 0.3333, 0.1728], ["Si", 0.6667, 0.6667, 0.1728], ["Si", 0.8333, 0.0, 0.1728], ["Si", 0.6667, 0.1667, 0.1728], ["Si", 0.8333, 0.5, 0.1728], ["Si", 0.0, 0.8333, 0.1728], ["Si", 0.0, 0.3333, 0.1728], ["C", 1.0, 0.5, 0.1871], ["C", 0.1667, 0.8333, 0.1871], ["C", 0.0, 0.0, 0.1871], ["C", 0.1667, 0.3333, 0.1871], ["C", 0.3333, 0.6667, 0.1871], ["C", 0.3333, 0.1667, 0.1871], ["C", 0.5, 0.5, 0.1871], ["C", 0.6667, 0.8333, 0.1871], ["C", 0.5, 1.0, 0.1871], ["C", 0.6667, 0.3333, 0.1871], ["C", 0.8333, 0.6667, 0.1871], ["C", 0.8333, 0.1667, 0.1871], ["Si", 1.0, 0.5, 0.2304], ["Si", 0.1667, 0.8333, 0.2304], ["Si", 0.0, 0.0, 0.2304], ["Si", 0.1667, 0.3333, 0.2304], ["Si", 0.3333, 0.6667, 0.2304], ["Si", 0.3333, 0.1667, 0.2304], ["Si", 0.5, 0.5, 0.2304], ["Si", 0.6667, 0.8333, 0.2304], ["Si", 0.5, 1.0, 0.2304], ["Si", 0.6667, 0.3333, 0.2304], ["Si", 0.8333, 0.6667, 0.2304], ["Si", 0.8333, 0.1667, 0.2304], ["C", 0.1667, 0.6667, 0.2449], ["C", 0.3333, 0.0, 0.2449], ["C", 0.1667, 0.1667, 0.2449], ["C", 0.3333, 0.5, 0.2449], ["C", 0.5, 0.8333, 0.2449], ["C", 0.5, 0.3333, 0.2449], ["C", 0.6667, 0.6667, 0.2449], ["C", 0.8333, 0.0, 0.2449], ["C", 0.6667, 0.1667, 0.2449], ["C", 0.8333, 0.5, 0.2449], ["C", 0.0, 0.8333, 0.2449], ["C", 0.0, 0.3333, 0.2449], ["H", 0.1667, 0.6667, 0.2694], ["H", 0.3333, 0.0, 0.2694], ["H", 0.1667, 0.1667, 0.2694], ["H", 0.3333, 0.5, 0.2694], ["H", 0.5, 0.8333, 0.2694], ["H", 0.5, 0.3333, 0.2694], ["H", 0.6667, 0.6667, 0.2694], ["H", 0.8333, 0.0, 0.2694], ["H", 0.6667, 0.1667, 0.2694], ["H", 0.8333, 0.5, 0.2694], ["H", 0.0, 0.8333, 0.2694], ["H", 0.0, 0.3333, 0.2694], ["O", 0.9502, 0.4372, 0.7977], ["O", 0.9772, 0.8912, 0.7921], ["Hf", 0.0407, 0.0996, 0.8092], ["Hf", 0.9624, 0.3274, 0.7006], ["O", 0.675, 0.2594, 0.9002], ["Hf", 0.2259, 0.3636, 0.8746], ["O", 0.1475, 0.3228, 0.9623], ["O", 0.8356, 0.9727, 0.8255], ["O", 0.5724, 0.3953, 0.8308], ["O", 0.2484, 0.9842, 0.8148], ["O", 0.7361, 0.3533, 0.7638], ["O", 0.6555, 0.6934, 0.7791], ["O", 0.5106, 0.93, 0.7217], ["O", 0.8427, 0.1678, 0.6654], ["Hf", 0.6868, 0.9876, 0.6955], ["O", 0.9952, 0.508, 0.9629], ["O", 0.6639, 0.846, 0.6634], ["O", 0.8148, 0.582, 0.7992], ["O", 0.0491, 0.2599, 0.7871], ["O", 0.9439, 0.3333, 0.9145], ["Ti", 0.6497, 0.6963, 0.7369], ["Hf", 0.6504, 0.6317, 0.9359], ["O", 0.2615, 0.5606, 0.8961], ["Hf", 0.6422, 0.9587, 0.8166], ["Hf", 0.8279, 0.4276, 0.9312], ["O", 0.3197, 0.5375, 0.8391], ["O", 0.4936, 0.1781, 0.7168], ["O", 0.1752, 0.8197, 0.8833], ["Hf", 0.5792, 0.36, 0.8764], ["O", 0.7134, 0.1639, 0.8355], ["Hf", 0.3767, 0.2188, 0.8117], ["O", 0.1764, 0.8215, 0.9596], ["O", 0.4825, 0.487, 0.6651], ["O", 0.5121, 0.9955, 0.962], ["O", 0.8683, 0.6722, 0.6654], ["Hf", 0.327, 0.7478, 0.7538], ["Hf", 0.1473, 0.9148, 0.7638], ["O", 0.0073, 0.498, 0.6657], ["O", 0.1374, 0.714, 0.7736], ["O", 0.7036, 0.5134, 0.9094], ["Hf", 0.0157, 0.677, 0.6946], ["O", 0.4647, 0.8775, 0.8482], ["Hf", 0.2109, 0.7055, 0.9274], ["Hf", 0.3193, 0.9441, 0.8532], ["O", 0.2487, 0.5359, 0.7803], ["O", 0.0421, 0.1957, 0.7216], ["Hf", 0.3364, 0.5221, 0.693], ["O", 0.2031, 0.1365, 0.7754], ["Hf", 0.3534, 0.9676, 0.6996], ["O", 0.9674, 0.7402, 0.7363], ["O", 0.6002, 0.7233, 0.8362], ["O", 0.433, 0.4236, 0.8846], ["Hf", 0.6122, 0.9366, 0.9315], ["Hf", 0.8281, 0.2383, 0.8761], ["Hf", 0.9919, 0.1801, 0.9358], ["O", 0.9936, 0.019, 0.9611], ["Hf", 0.8031, 0.7512, 0.8175], ["O", 0.2259, 0.7552, 0.7135], ["Hf", 0.154, 0.141, 0.6938], ["O", 0.5057, 0.9995, 0.6654], ["O", 0.8162, 0.6587, 0.9621], ["O", 0.497, 0.4976, 0.9626], ["O", 0.8988, 0.7374, 0.8553], ["O", 0.6907, 0.0503, 0.7775], ["O", 0.0099, 0.0123, 0.664], ["O", 0.7721, 0.0566, 0.9018], ["O", 0.1673, 0.3353, 0.6661], ["O", 0.7712, 0.1835, 0.7197], ["O", 0.4668, 0.7923, 0.7897], ["Hf", 0.4465, 0.7043, 0.8748], ["O", 0.4541, 0.6462, 0.7304], ["O", 0.6772, 0.3384, 0.9637], ["O", 0.3342, 0.3357, 0.7148], ["O", 0.6614, 0.8196, 0.9624], ["O", 0.2083, 0.2192, 0.8373], ["O", 0.1705, 0.464, 0.7221], ["O", 0.8101, 0.1395, 0.9624], ["O", 0.9367, 0.4886, 0.72], ["O", 0.3195, 0.6661, 0.961], ["O", 0.8224, 0.438, 0.8573], ["O", 0.1032, 0.1957, 0.8991], ["Hf", 0.5998, 0.1374, 0.7528], ["Hf", 0.9207, 0.5588, 0.7628], ["O", 0.9975, 0.6017, 0.9085], ["O", 0.3568, 0.9592, 0.7566], ["O", 0.5296, 0.1822, 0.7946], ["O", 0.422, 0.1544, 0.8606], ["Hf", 0.4515, 0.5988, 0.8016], ["Hf", 0.2082, 0.3382, 0.7565], ["Hf", 0.5345, 0.3605, 0.6959], ["O", 0.6514, 0.539, 0.7205], ["O", 0.749, 0.8747, 0.7221], ["O", 0.338, 0.1692, 0.6661], ["O", 0.6611, 0.3465, 0.6646], ["Hf", 0.7287, 0.3523, 0.8118], ["O", 0.1202, 0.6361, 0.8389], ["O", 0.6016, 0.7481, 0.906], ["O", 0.337, 0.6594, 0.6635], ["Ti", 0.9941, 0.6469, 0.8676], ["O", 0.3914, 0.3966, 0.7849], ["Ti", 0.1111, 0.4822, 0.8192], ["O", 0.4193, 0.8411, 0.9077], ["O", 0.0336, 0.3399, 0.8504], ["O", 0.1849, 0.0001, 0.7183], ["O", 0.1779, 0.8433, 0.6649]]}, "definitions": "The barrier for holes is the channel's valence edge less the insulator's, and that for electrons is the insulator's conduction edge less the channel's. By our own rule, the glass's valence edge passes over one filled level for every 20 anions, which in oxides usually puts it 0.2 to 0.7 eV under the highest, and with nitrogen can put it further. Its conduction edge passes over up to as many empty levels that are spread over fewer than ten atoms.", "run_times": ["r²SCAN and HSE06 on the channel's crystal (8 atoms): 8 s on 16 vCPUs (Intel Xeon).", "melt, quench and vibrations of the glass with PET-MAD, 6 runs (99 atoms): 1,401 to 1,451 s each on 4 vCPUs (AMD EPYC).", "r²SCAN relaxation of the glass in the DFT code, 6 runs (99 atoms): 182 to 562 s each on 16 vCPUs (AMD EPYC).", "levels of the glass in the DFT code, once with HSE06 and twice with dielectric-dependent PBE0, 6 runs (99 atoms): 435 to 839 s each on 16 vCPUs (AMD EPYC, Intel Xeon).", "melt and quench of the insulator on the channel with PET-MAD, 10 runs (273 atoms): 812 to 2,491 s each on 16 vCPUs (AMD EPYC, Intel Xeon).", "r²SCAN relaxation of the stack in the DFT code, 10 runs (369 atoms): 227 to 455 s each on 16 vCPUs (AMD EPYC, Intel Xeon)."]}